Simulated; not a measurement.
{"formula": "Y8NiSe4S3", "space_group": "R-3m", "property": "band gap", "method": {"name": "HSE06, without phonons or spin–orbit coupling", "program": "dft", "known_error": "In our tests HSE06 closed several narrow gaps, of up to 0.3 eV, and an optical one of 0.75 eV. A zero can also be false where the real crystal has a lower symmetry."}, "notes": ["The calculation keeps the crystal's symmetry, so it could miss a gap that needs orbitals or charges to order, or atoms to pair."], "values": {"band_gap_eV": 0.0}, "structure": {"cell": {"a": 7.992, "c": 19.869}, "sites": [["Y", "6c", 0, 0, 0.2559], ["Y", "18h", 0.1592, 0.8408, 0.0754], ["Ni", "3a", 0, 0, 0], ["Se", "3b", 0, 0, 0.5], ["Se", "9d", 0.5, 0, 0.5], ["S", "9e", 0.5, 0, 0]], "relaxed_in": "r²SCAN", "starting_structure": "a calculated one from the Alexandria database"}, "ground_state": {"method": "r²SCAN", "program": "dft", "energy_above_hull_meV_per_atom": 4, "band_gap_eV": 0.0, "magnetic_order": "none"}, "run_times": {"this_property": ["HSE06 single point with band energies (16 atoms, 50 k-points, bands at 8 k-points): 56 s on 16 vCPUs (AMD EPYC).", "HSE06 single point (16 atoms, 50 k-points): 32 s on 16 vCPUs (AMD EPYC).", "Together these used 23 vCPU-minutes."]}}